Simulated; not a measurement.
{"formula": "SrPt5Al2", "space_group": "Immm", "property": "orbital make-up of the electronic states", "method": {"name": "r²SCAN, with Löwdin's projections of the states", "program": "our DFT code", "known_error": "In our tests on 61 crystals, our DFT code and VASP agreed within 0.05 eV on a centre and 1 point on a share nine times in ten, but another choice of orbitals often changes a share by 10 to 60% of itself, and typically moves a centre by 0.1 eV, or by 0.3 for an early metal's d and 0.7 for a metal's p."}, "notes": ["Our DFT code projects the states on free atoms' orbitals, made orthogonal by Löwdin's method, and our own script averages over energy, so counts and shares are approximate.", "A shell's centre is the mean energy of the middle 80% of its filled states, over all its element's atoms, and its marks are the means around their 10% and 90% points. Its count includes its share of the bonds, so a formally empty shell has one too.", "Energies are from the Fermi level, and states are counted down to −12 eV, or −17 for Al 3p. A shell may have gaps between its marks, so its centre is a mean and needn't be a level. Weight in a distant band can pull a mark far out, and the centre too.", "Densities of states are of both spins, and are converged to about 5%, except beside narrow peaks and in dips. Those at the Fermi level are averaged over about 0.1 eV, so beside a steep edge they take in its tail.", "The rest of the states lies in shells that aren't named, such as most elements' outer s, or in no orbital, as between the atoms. Most metals' empty p shells aren't projected on, so their neighbours' counts and shares take in part of that weight.", "The empty d shell of Sr is projected on for the shares, and not for the counts.", "The d shell of Sr is wide enough to take in part of the neighbours' states, so its weight at the Fermi level can be too high.", "These states are calculated without spin–orbit coupling, which would split Pt 5d."], "structure": {"cell": {"a": 3.928, "b": 7.084, "c": 10.143}, "sites": [["Sr", "2a", 0, 0, 0], ["Pt", "2d", 0.5, 0, 0.5], ["Pt", "8l", 0, 0.1968, 0.3516], ["Al", "4j", 0.5, 0, 0.262]], "relaxed_in": "r²SCAN", "starting_structure": "a calculated one from the Alexandria database"}, "values": {"filled_shells": {"Pt 5d": {"electrons_per_atom": 9.1, "centre_eV": -3.39, "lower_mark_eV": -5.5, "upper_mark_eV": -1.5}, "Al 3p": {"electrons_per_atom": 2.1, "centre_eV": -4.26, "lower_mark_eV": -7.0, "upper_mark_eV": -1.2}}, "states_at_the_fermi_level_per_eV_per_atom": 0.29, "mean_states_per_eV_per_atom_in_ranges_from_the_fermi_level": {"−1.5 to 0 eV": 0.5, "−0.3 to 0 eV": 0.29, "0 to 0.3 eV": 0.29, "0 to 1.5 eV": 0.36}, "shares_at_the_fermi_level_percent": {"Pt 5d": 53, "Al 3p": 19, "Sr 4d": 8, "the rest": 21}, "states_at_the_fermi_level_per_eV_per_atom_of_its_element": {"Sr 4d": 0.18, "Pt 5d": 0.24, "Al 3p": 0.22}}, "ground_state": {"method": "r²SCAN", "program": "our DFT code", "energy_above_hull_meV_per_atom": 59, "magnetic_order": "none"}, "notes_on_the_results": {"notes": ["Within 1.5 eV of the Fermi level the density of states, per eV and atom and averaged over about 0.1 eV, is highest (1.01) at the lower end of that range. Within 1.5 eV of the Fermi level it is lowest (0.28) at −0.30 eV."]}, "run_times": {"this_property": ["Our DFT code, r²SCAN single point with density of states, 2 runs (8 atoms, 10×10×10 k-mesh, 19×19×19 k-mesh for the density of states): 42 to 44 s each on 16 vCPUs (AMD EPYC).", "Of these, the runs added for the analysis of the shells (methods run: r²SCAN) used 11 vCPU-minutes.", "Of these, the runs added for the analysis of the Fermi level (methods run: r²SCAN) used 12 vCPU-minutes.", "A calculation may also rest on runs that weren't added for it."]}}